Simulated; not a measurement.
{"formula": "Ra2CoF6", "space_group": "I4/mmm", "property": "band gap", "method": {"name": "HSE06, without phonons or spin–orbit coupling, but for the values that name the coupling", "program": "dft", "known_error": "In our tests on 44 magnetic insulators of 3d metals, HSE06 missed the measured gap, mostly an edge of absorption, by 0.7 eV on average, and was usually too wide."}, "notes": ["Whether the gap is direct is judged in the zone of the magnetic cell, which is twice as large as the crystal's primitive cell and folds its bands.", "Excitations within a partly filled d shell can absorb light far below this gap.", "That is with the moments along c, and is only an estimate, since a magnet's band edges may be other states in the two methods.", "The remaining notes are on the crystal's structure and ground state.", "Nearly all the compounds of Ra from which the hull is built are copies of like elements' compounds, so a missing competing phase is likelier than usual.", "r²SCAN+U can choose the wrong magnetic order, or give one to a crystal that really has none."], "values": {"band_gap_eV": 5.04, "gap_type": "direct", "least_direct_gap_eV": 5.04, "band_gap_with_spin_orbit_eV": 5.03, "sizes_of_the_largest_moments_within_atomic_spheres_μB": {"Co": 2.6}}, "structure": {"cell": {"a": 4.186, "c": 16.465}, "sites": [["Ra", "4e", 0, 0, 0.3516], ["Co", "2a", 0, 0, 0], ["F", "4c", 0, 0.5, 0], ["F", "4d", 0, 0.5, 0.25], ["F", "4e", 0, 0, 0.119]], "relaxed_in": "r²SCAN+U (U = 2.3 eV on Co)", "starting_structure": "a calculated one, made by putting other elements into a structure from the Materials Project or the Crystallography Open Database, with its cell estimated from like compounds, by learned potentials and a fit to DFT's volumes"}, "ground_state": {"method": "r²SCAN+U", "program": "dft", "energy_above_hull_meV_per_atom": 0, "band_gap_eV": 3.84, "band_gap_with_spin_orbit_eV": 3.83, "magnetic_order": "antiferromagnetic"}, "notes_on_the_results": {"notes": ["The gap with spin–orbit coupling is HSE06's, less the 0.01 eV that the coupling takes from the gap in r²SCAN+U on this structure."]}, "run_times": {"this_property": ["HSE06 single point with band energies (18 atoms, 24 k-points, bands at 5 k-points, spin-polarised): 21 s on 32 vCPUs (AMD EPYC)."]}}